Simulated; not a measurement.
{"material": "P-6m2 WC(11-20) on P4₂/mnm TaO₂(100)", "family": "joints between two conductors", "design": {"substrate": "TaO2", "film": "WC", "fit": 1}, "method": "One abrupt interface between two stoichiometric slabs in vacuum, at 0 K, with the film strained to the substrate. Indices are on the axes of each space group's standard setting. Each crystal was relaxed beforehand in r²SCAN+rVV10 in VASP. The learned potential PET-MAD ranked its faces and endings, and with D3 chose the arrangement, and but for magnetic metals and some other magnets set the film's thinning and inner displacements and each slab's far face, which DFT holds as they are. r²SCAN+rVV10 in our DFT code (PAW, 480 eV, dipole correction) relaxed up to 6 Å on each side of the interface, and the same atoms of each slab alone, for up to three pairs of endings. The values are those of the pair with the highest work of separation less the cost of its two cuts, which is the potential's less what the bare slabs gain in DFT.", "check_against_measurements": {"summary": "The works were compared with published values for 30 pairs. The 6 pairs of solid elements, whose values rest on estimated surface energies, were 0.27 J/m² off (root mean square), but the 24 of a metal on a carbide, nitride or boride, mostly measured as liquid drops and then raised by 28% (the median by which the solid metals' calculated surface energies exceed their liquids' measured surface tensions), were 1.3 J/m² too high on average, and their differences hardly beat predicting none (1.15 against 1.26 J/m²). The work functions of 41 faces, nearly all of elements, were 0.31 eV off, and 0.11 eV too low on average. Works between other compounds, and the distance, are unchecked. About a fifth of the library was added after this comparison: most of its magnets, ordered alloys and semimetals, every crystal of over 24 atoms, and those with Pr, Nd or a noble gas.", "properties": {"work of separation": {"bar": "missed, with an error in a change of 1.18 J/m², against a bar of 0.45 and 1.44 for predicting no change", "least_change_taken_as_resolved": "1.45 J/m²"}, "contact potential": {"bar": "missed, with an error in a change of 0.41 eV, against a bar of 0.30 and 0.82 for predicting no change", "least_change_taken_as_resolved": "0.45 eV"}}}, "warnings": ["Nothing tests how far the two crystals would react in time, or whether this interface could be grown. Other faces, endings or oxygen contents can give very different values."], "substrate": {"formula": "TaO2", "space_group": "P4_2/mnm", "lattice_lengths_A": [4.948, 4.948, 2.853], "face": "(100)", "cells_in_the_ending": 1, "outer_planes_before_relaxing": "O, Ta at 1.1 Å, O at 2.1 Å, O at 2.5 Å", "on_the_relaxed_bare_face": "each element's outermost atom lies at a depth of 0.0 Å for O and 1.2 Å for Ta", "bare_work_function_eV": 4.33}, "film": {"formula": "WC", "space_group": "P-6m2", "lattice_lengths_A": [2.905, 2.905, 2.833], "face": "(11-20)", "cells_in_the_ending": 1, "outer_planes_before_relaxing": "WC, WC at 1.5 Å, WC at 2.9 Å", "on_the_relaxed_bare_face": "each element's outermost atom lies at a depth of 0.0 Å for W and 0.0 Å for C", "note": "The lattice lengths are the unstrained crystal's, and the bare levels the strained film's.", "bare_work_function_eV": 4.72}, "fit": "1 cell of WC(11-20) on 1 of TaO₂(100), with [0001] along [001], in 14.1 Å² and 31 atoms; the film is strained by +0.7% and −1.7% in the plane and +0.4% along its normal", "values": {"work_of_separation_J_per_m2": 5.42, "shortest_distance_across_A": 2.13, "contact_potential_eV": 0.39}, "standard_errors": {}, "definitions": {"work_of_separation_J_per_m2": "The energy to part the interface into two relaxed slabs, with the film still strained.", "shortest_distance_across_A": "The shortest distance between an atom of the substrate and one of the film.", "contact_potential_eV": "The film's work function less the substrate's, on the bare faces that join."}, "search": ["the learned potential PET-MAD, with D3's dispersion, relaxed 32 placings, and has a work of separation of 4.80 J/m² for this one", "TaO₂ ends, before relaxing and in one cell of its face, in O, Ta at 1.1 Å, O at 2.1 Å, O at 2.5 Å", "WC ends, before relaxing and in one cell of its face, in WC, WC at 1.5 Å, WC at 2.9 Å"], "other_endings": [], "bonding": "shortest distance across 2.13 Å (W–O, the film's atom first); contacts within 1.17 times their covalent radii and 0.7 Å of both atoms' shortest: W–O 14.2 per nm² at 2.13 Å, C–Ta 14.2 per nm² at 2.24 Å", "structure": {"cell_A": [[2.853, 0.0, 0.0], [0.0, 4.948, 0.0], [0.0, 0.0, 35.84]], "symbols": "O Ta O O Ta O O Ta O O Ta O O Ta O W C W C W C W C W C W C W C W C", "substrate_atoms": 15, "positions_from_the_learned_potential_A": [[1.43, 0.39, 6.54], [0.0, 4.9, 7.78], [1.43, 3.62, 8.47], [2.85, 1.28, 9.13], [1.43, 2.45, 10.15], [2.85, 3.62, 11.12], [1.42, 1.1, 11.58], [0.0, 0.0, 12.62], [1.43, 3.81, 13.56], [2.85, 1.43, 14.03], [1.42, 2.47, 15.11], [2.85, 3.63, 15.88], [1.42, 1.0, 16.46], [2.85, 0.06, 17.65], [1.42, 3.42, 17.93], [2.85, 0.03, 29.3], [1.42, 3.53, 29.26], [2.85, 2.6, 27.99], [1.42, 0.95, 27.96], [2.85, 0.12, 26.48], [1.42, 3.41, 26.48], [2.85, 2.59, 25.04], [1.42, 0.93, 25.03], [2.85, 0.11, 23.57], [1.42, 3.4, 23.57], [2.85, 2.59, 22.12], [1.42, 0.93, 22.11], [2.85, 0.11, 20.64], [1.42, 3.4, 20.68], [2.85, 2.57, 19.24], [1.42, 0.91, 19.16]], "relaxed_positions_A": [[1.43, 0.39, 6.54], [0.0, 4.9, 7.78], [1.43, 3.62, 8.47], [2.85, 1.28, 9.13], [1.43, 2.45, 10.15], [2.85, 3.62, 11.12], [1.42, 1.1, 11.58], [0.0, 0.0, 12.62], [1.42, 3.85, 13.54], [2.85, 1.44, 13.99], [1.42, 2.44, 15.15], [2.85, 3.64, 15.86], [1.42, 0.99, 16.42], [2.85, 0.02, 17.66], [1.42, 3.36, 17.92], [2.85, -0.03, 29.29], [1.43, 3.47, 29.25], [2.85, 2.53, 27.98], [1.42, 0.89, 27.95], [2.85, 0.06, 26.48], [1.42, 3.35, 26.48], [2.85, 2.53, 25.03], [1.42, 0.87, 25.02], [2.85, 0.05, 23.57], [1.42, 3.35, 23.58], [2.85, 2.52, 22.12], [1.42, 0.87, 22.11], [2.85, 0.06, 20.65], [1.42, 3.34, 20.68], [2.85, 2.51, 19.25], [1.42, 0.87, 19.16]], "largest_force_eV_per_A": 0.039}, "run_times": ["structure search with the learned potential PET-MAD and D3 (31 atoms): 110 s on 16 vCPUs (AMD EPYC).", "r²SCAN+rVV10 relaxation of a slab in our DFT code, 3 runs (15 to 31 atoms): 24 to 87 s each on 16 vCPUs (AMD EPYC).", "r²SCAN+rVV10 single point of a slab in our DFT code, 3 runs (15 to 31 atoms): 11 to 79 s each on 16 vCPUs (AMD EPYC, Intel Xeon)."]}